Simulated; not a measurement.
{"formula": "La2Au4Ge3Bi", "space_group": "P-4m2", "property": "Bader charges", "method": {"name": "r²SCAN, with Bader's analysis of the density", "program": "our DFT code", "known_error": "In our tests on over 100 crystals, our DFT code's and VASP's mean charges of an element differed by 0.01 e in the median, and by about 0.3 e at most, in perchlorates, where our DFT code's match a calculation with all the electrons."}, "notes": ["Sites are numbered by element in the order of the structure's list, and are given only where an element's atoms differ by 0.05 e or more.", "A Bader charge is not an oxidation state: in a salt it's usually smaller, and in an alloy it also counts how the atoms share the space.", "Our own script averages the atoms' charges, and gives any maximum of the density on a bond between two like atoms of a non-metal or metalloid to those atoms.", "Electrons between the atoms, as in an electride, count as an atom's unless the density has a maximum there.", "The values leave out spin–orbit coupling."], "structure": {"cell": {"a": 4.494, "c": 11.216}, "sites": [["La", "2g", 0, 0.5, 0.2248], ["Au", "1a", 0, 0, 0], ["Au", "1b", 0.5, 0.5, 0], ["Au", "2g", 0, 0.5, 0.6562], ["Ge", "1c", 0.5, 0.5, 0.5], ["Ge", "2g", 0, 0.5, 0.8764], ["Bi", "1d", 0, 0, 0.5]], "relaxed_in": "r²SCAN", "starting_structure": "a calculated one from the Alexandria database"}, "values": {"mean_charges_e": {"La": 1.66, "Au": -0.87, "Ge": 0.0, "Bi": 0.17}, "charges_of_unlike_sites_e": {"Au1": -0.78, "Au2": -0.78, "Au3": -0.97, "Ge1": -0.1, "Ge2": 0.05}, "mean_basin_volumes_Å3": {"La": 23.2, "Au": 24.4, "Ge": 18.9, "Bi": 26.0}}, "ground_state": {"method": "r²SCAN", "program": "our DFT code", "energy_above_hull_meV_per_atom": 55, "magnetic_order": "none"}, "run_times": {"this_property": ["Our DFT code, r²SCAN single point with Bader charges (10 atoms, 384 k-points): 42 s on 4 vCPUs (AMD EPYC)."]}}